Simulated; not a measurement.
{"formula": "CaCO3", "space_group": "R-3c", "property": "orbital make-up of the electronic states", "method": {"name": "r²SCAN, with Löwdin's projections of the states", "program": "our DFT code", "known_error": "In our tests on 61 crystals, our DFT code and VASP agreed within 0.05 eV on a centre and 1 point on a share nine times in ten, but another choice of orbitals often changes a share by 10 to 60% of itself, and typically moves a centre by 0.1 eV, or by 0.3 for an early metal's d and 0.7 for a metal's p."}, "notes": ["Our DFT code projects the states on free atoms' orbitals, made orthogonal by Löwdin's method, and our own script averages over energy, so counts and shares are approximate.", "A shell's centre is the mean energy of the middle 80% of its filled states, over all its element's atoms, and its marks are the means around their 10% and 90% points. Its count includes its share of the bonds, so a formally empty shell has one too.", "What a shell has below the lowest energy that is counted, as in the 2s bands of N, O and F, is left out, so its count can be short.", "Energies are from the valence-band top, and states are counted down to −12 eV. A shell may have gaps between its marks, so its centre is a mean and needn't be a level. Weight in a distant band can pull a mark far out, and the centre too.", "The shares of the highest filled and the lowest empty state are means over any states that are degenerate with them. Those within 0.3 eV can differ, since a flatter band nearby can outweigh that state.", "The rest of the states lies in shells that aren't named, such as most elements' outer s, or in no orbital, as between the atoms. Most metals' empty p shells aren't projected on, so their neighbours' counts and shares take in part of that weight.", "The empty d shell of Ca is projected on for the shares, and not for the counts.", "The d shell of Ca is wide enough to take in part of the neighbours' states, so its weight in the filled states can be too high.", "The remaining notes are on the crystal's structure and ground state.", "The gap in r²SCAN is typically 20 to 30% too narrow, by our tests."], "structure": {"cell": {"a": 5.003, "c": 16.97}, "sites": [["Ca", "6b", 0, 0, 0], ["C", "6a", 0, 0, 0.25], ["O", "18e", 0.2571, 0, 0.25]], "relaxed_in": "r²SCAN", "starting_structure": "a measured one from the Crystallography Open Database"}, "values": {"filled_shells": {"C 2p": {"electrons_per_atom": 1.4, "centre_eV": -5.83, "lower_mark_eV": -6.2, "upper_mark_eV": -5.4}, "O 2p": {"electrons_per_atom": 4.9, "centre_eV": -2.98, "lower_mark_eV": -6.7, "upper_mark_eV": -0.5}}, "shares_within_0.3_eV_of_the_valence_band_top_percent": {"O 2p": 96, "Ca 3d": 2, "the rest": 1}, "shares_within_0.3_eV_of_the_conduction_band_bottom_percent": {"C 2p": 46, "O 2p": 27, "Ca 3d": 19, "the rest": 8}, "shares_of_the_highest_filled_state_percent": {"O 2p": 99, "the rest": 1}, "shares_of_the_lowest_empty_state_percent": {"C 2p": 41, "Ca 3d": 21, "O 2p": 18, "the rest": 20}}, "ground_state": {"method": "r²SCAN", "program": "our DFT code", "energy_above_hull_meV_per_atom": 0, "magnetic_order": "none"}, "run_times": {"this_property": ["Our DFT code, r²SCAN single point with density of states, 2 runs (10 atoms, 6×6×6 k-mesh, 13×13×13 k-mesh for the density of states): 5 to 6 s each on 16 vCPUs (AMD EPYC).", "Of these, the runs added for the analysis of the shells used 80 vCPU-seconds.", "Of these, the runs added for the analysis of the band edges used 96 vCPU-seconds."]}}